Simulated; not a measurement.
{"formula": "Ca3RhN3", "space_group": "Cmcm", "property": "band gap", "method": {"name": "HSE06, without phonons or spin–orbit coupling, but for the values that name the coupling", "program": "dft", "known_error": "In our tests on 13 compounds of Ru, Rh or Os without moments, to which it gave under 2.3 eV, HSE06's gap was always wider than the measured one, by 0.35 eV on average."}, "notes": ["HSE06's band edges were sought on its k-mesh, at points where the ground state's bands lie at or near their edges, and where its own levels pointed to a narrower gap. So a place that symmetry doesn't fix is usually taken from those bands, and is only rough.", "The change that spin–orbit coupling makes to the gap is from HSE06 made self-consistent with it.", "Coordinates of k are in the reciprocal axes of the conventional cell."], "structure": {"cell": {"a": 8.49, "b": 10.347, "c": 4.955}, "sites": [["Ca", "4c", 0, 0.1066, 0.25], ["Ca", "8g", 0.2153, 0.3842, 0.25], ["Rh", "4c", 0, 0.6957, 0.25], ["N", "4c", 0, 0.8798, 0.25], ["N", "8g", 0.2052, 0.6213, 0.25]], "relaxed_in": "r²SCAN", "starting_structure": "a calculated one from the Open Quantum Materials Database"}, "values": {"band_gap_eV": 0.67, "gap_type": "direct", "valence_top_at": "near k = (0.5, 0, 0)", "conduction_bottom_at": "near k = (0.5, 0, 0)", "least_direct_gap_eV": 0.67, "band_gap_with_spin_orbit_eV": 0.69, "least_direct_gap_with_spin_orbit_eV": 0.69}, "ground_state": {"method": "r²SCAN", "program": "dft", "energy_above_hull_meV_per_atom": 11, "band_gap_eV": 0.0, "magnetic_order": "none"}, "notes_on_the_results": {"notes": ["The structure was relaxed as a metal's, since r²SCAN leaves it no gap."]}, "run_times": {"this_property": ["HSE06 single point with band energies, 6 runs (14 atoms): from 16 s (45 k-points, bands at 9 k-points) to 31 s (45 k-points, bands at 14 k-points) on 16 vCPUs (AMD EPYC), summing to 2.4 min.", "HSE06 single point, 2 runs (14 atoms): 14 s (45 k-points) and 20 s (64 k-points) on 16 vCPUs (AMD EPYC).", "r²SCAN+SOC single point with band energies (14 atoms, 120 k-points, with a search for the band edges over many further k-points): 24 s on 16 vCPUs (AMD EPYC).", "HSE06+SOC single point with band energies, 2 runs (14 atoms, 45 k-points): 99 s (bands at 4 k-points) and 2.3 min (bands at 13 k-points) on 32 vCPUs (AMD EPYC).", "Together these used 3.0 vCPU-hours."]}}